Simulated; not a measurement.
{"material": "amorphous Zn₀.₇Al₀.₃O₁.₁₅ on GaN", "family": "amorphous insulators on GaN and silicon carbide", "design": {"channel": "GaN", "host": "Zn", "guest": "Al", "share": 0.3, "nitrogen": 0}, "what": "one cell of amorphous Zn₀.₇Al₀.₃O₁.₁₅", "formula": "Al18Zn42O69", "method": "Quenched from the melt with the learned potential PET-MAD, which also gave the vibrations, and relaxed with its cell in r²SCAN (our DFT code). The gap with vibrations is from one snapshot, so its difference from the gap at rest is noisy. A gap is at Γ. It passes over one filled level for every 20 anions, and up to as many empty ones that are spread over fewer than ten atoms. The optical permittivity is from r²SCAN in VASP.", "check_against_measurements": {"summary": "Barriers for holes were compared with 18 photoemission values from three groups, mostly of simple oxides on GaN. A change of insulator within one group's values was 0.63 eV off, against 1.03 eV for predicting no change, but among the metal oxides alone it was hardly better than predicting no change. Barriers for electrons failed the same check (1.6 eV off, no better than no change), and oxynitrides, the interface's own dipole and the other properties are unchecked.", "properties": {"barrier for holes": {"bar": "missed, with an error in a change of 0.63 eV, where 0.5 was allowed and predicting no change gives 1.03", "least_change_taken_as_resolved": "0.65 eV"}}, "failed": {"barrier for electrons": "an error in a change of 1.63 eV, against a bar of 0.50 and 1.60 for predicting no change"}}, "known_limit": "Against 12 measured cases on GaN and SiC, ten of this method's conduction edges were within about 0.8 eV, as often high as low. MgO's was about 3 eV too low, and that of an oxide of Al and Ti 1.5 eV too high. So a change in the barrier for electrons between insulators was no better than predicting none.", "caveats": ["By our own rule, a cell is partly crystallised if its cations' strongest Bragg peak is over half a perfect crystal's. Glassy ones have 0.15 to 0.4 of it, and some lie between.", "The hybrid's gaps of these glasses can miss those of real films by about 2 eV either way. Silica's is 9.9 eV against a measured 8.9 (Afanas'ev and Stesmans, 2000), and MgO's barriers on GaN are 2.3 eV for holes and 0.1 for electrons, against a measured 1.2 and 2.8 (Supardan and colleagues, 2019)."], "quench_ps": 15.3, "partly_crystallised": false, "density_g_cm3": 4.563, "optical_permittivity_zz": 3.463, "gap_ev": {"r2scan": 2.113, "hse06": 3.346, "dielectric_dependent_pbe0": 4.465, "dielectric_dependent_pbe0_with_vibrations": 4.26}, "cations": {"Al": {"anions_around": 4.167, "median_bond_angstrom": 1.778}, "Zn": {"anions_around": 4.0, "median_bond_angstrom": 1.981}}, "largest_force_left_ev_angstrom": 0.034, "structure_from_learned_potential": {"lattice_angstrom": [[11.643, 0.0, 0.0], [0.0, 11.643, 0.0], [0.0, 0.0, 11.643]], "sites_fractional": [["O", 0.8123, 0.5966, 0.6591], ["O", 0.4754, 0.9956, 0.8727], ["O", 0.2385, 0.1134, 0.559], ["Zn", 0.2588, 0.5491, 0.4088], ["O", 0.2211, 0.142, 0.7927], ["Zn", 0.4122, 0.6994, 0.6158], ["O", 0.8843, 0.2468, 0.0151], ["O", 0.9164, 0.4248, 0.5231], ["Zn", 0.1477, 0.7771, 0.7274], ["O", 0.603, 0.1345, 0.9845], ["O", 0.8074, 0.7621, 0.1632], ["O", 0.9773, 0.0945, 0.1503], ["O", 0.9028, 0.5369, 0.9356], ["O", 0.0061, 0.0749, 0.8844], ["Zn", 0.3779, 0.8777, 0.8185], ["O", 0.6186, 0.6192, 0.2478], ["O", 0.8641, 0.5671, 0.3274], ["Zn", 0.9196, 0.5754, 0.123], ["O", 0.7465, 0.2622, 0.5521], ["Zn", 0.8619, 0.7463, 0.3264], ["Zn", 0.3768, 0.8, 0.07], ["Zn", 0.7163, 0.2672, 0.7203], ["O", 0.6495, 0.5755, 0.8943], ["Zn", 0.0921, 0.356, 0.2605], ["Zn", 0.2622, 0.0832, 0.3931], ["Al", 0.7188, 0.5102, 0.3032], ["Zn", 0.4976, 0.4707, 0.4569], ["Zn", 0.6408, 0.7822, 0.1918], ["Al", 0.5039, 0.1424, 0.8662], ["O", 0.0946, 0.2882, 0.9582], ["O", 0.5674, 0.6754, 0.6905], ["Al", 0.0901, 0.773, 0.4581], ["Al", 0.9733, 0.3795, 0.6584], ["Al", 0.8646, 0.3293, 0.1556], ["O", 0.4892, 0.5092, 0.0594], ["Zn", 0.152, 0.4319, 0.0462], ["O", 0.9605, 0.8407, 0.9777], ["Zn", 0.4947, 0.9228, 0.5362], ["Zn", 0.7392, 0.4581, 0.5648], ["Al", 0.1527, 0.0327, 0.8718], ["O", 0.3605, 0.7163, 0.2143], ["O", 0.777, 0.9978, 0.076], ["O", 0.6031, 0.9081, 0.2918], ["Zn", 0.0337, 0.5953, 0.8587], ["O", 0.3981, 0.7314, 0.911], ["Al", 0.1873, 0.2081, 0.6648], ["Zn", 0.6486, 0.5061, 0.0508], ["O", 0.1126, 0.4784, 0.3724], ["Zn", 0.4536, 0.5791, 0.2031], ["Al", 0.9593, 0.6248, 0.645], ["Al", 0.9774, 0.522, 0.4194], ["Zn", 0.4822, 0.3397, 0.6917], ["O", 0.2593, 0.4968, 0.9391], ["O", 0.15, 0.6949, 0.9154], ["Zn", 0.5892, 0.7294, 0.9284], ["Zn", 0.2461, 0.2323, 0.9355], ["Zn", 0.2496, 0.9588, 0.6148], ["O", 0.654, 0.4319, 0.7107], ["Al", 0.3567, 0.3372, 0.2513], ["Al", 0.5693, 0.5465, 0.7656], ["O", 0.1793, 0.0865, 0.0149], ["O", 0.7494, 0.2141, 0.1809], ["O", 0.7804, 0.1227, 0.7886], ["O", 0.4379, 0.4721, 0.7845], ["Zn", 0.4098, 0.4206, 0.9498], ["Zn", 0.183, 0.7219, 0.2245], ["O", 0.3896, 0.4712, 0.3181], ["O", 0.5436, 0.8212, 0.0627], ["O", 0.2693, 0.3334, 0.6459], ["Zn", 0.7236, 0.9462, 0.409], ["Zn", 0.6047, 0.1844, 0.5015], ["Al", 0.8259, 0.8553, 0.0459], ["Zn", 0.7924, 0.5169, 0.8099], ["O", 0.0027, 0.8266, 0.3496], ["O", 0.2096, 0.8461, 0.0887], ["O", 0.6306, 0.0187, 0.543], ["Zn", 0.8715, 0.8272, 0.8213], ["Zn", 0.9512, 0.3754, 0.9284], ["O", 0.8445, 0.0285, 0.3297], ["O", 0.042, 0.5067, 0.7044], ["Al", 0.0885, 0.7763, 0.0261], ["O", 0.4974, 0.315, 0.5274], ["Zn", 0.2396, 0.0053, 0.1483], ["O", 0.7884, 0.8678, 0.6888], ["O", 0.3055, 0.2407, 0.355], ["Zn", 0.4654, 0.1675, 0.0863], ["Zn", 0.7195, 0.0108, 0.682], ["O", 0.2144, 0.7162, 0.3891], ["O", 0.2338, 0.3489, 0.1649], ["Zn", 0.7155, 0.7373, 0.6209], ["O", 0.4913, 0.2945, 0.1887], ["Zn", 0.2827, 0.494, 0.6742], ["O", 0.9968, 0.4221, 0.121], ["O", 0.6874, 0.3639, 0.3362], ["Al", 0.6228, 0.2559, 0.257], ["O", 0.1682, 0.002, 0.2944], ["O", 0.5551, 0.2028, 0.7416], ["Zn", 0.3381, 0.2802, 0.5045], ["Zn", 0.0082, 0.988, 0.3023], ["O", 0.6507, 0.5402, 0.452], ["O", 0.1323, 0.8508, 0.5767], ["O", 0.731, 0.8289, 0.9281], ["O", 0.3952, 0.972, 0.3989], ["O", 0.4779, 0.7632, 0.4707], ["O", 0.0553, 0.6731, 0.133], ["O", 0.8726, 0.3516, 0.7709], ["O", 0.9333, 0.3039, 0.2939], ["Zn", 0.3625, 0.8038, 0.3603], ["Al", 0.2847, 0.6348, 0.8794], ["O", 0.408, 0.2449, 0.9404], ["Zn", 0.6116, 0.7, 0.4097], ["Al", 0.4969, 0.0145, 0.2922], ["O", 0.4116, 0.0362, 0.1663], ["Al", 0.8307, 0.0841, 0.1909], ["O", 0.7718, 0.4614, 0.1466], ["O", 0.9882, 0.7266, 0.7504], ["O", 0.0088, 0.6483, 0.5053], ["Zn", 0.6024, 0.9585, 0.9881], ["O", 0.2688, 0.6499, 0.7273], ["O", 0.2071, 0.9095, 0.8117], ["Zn", 0.8362, 0.2843, 0.4195], ["O", 0.7498, 0.7824, 0.4516], ["Zn", 0.9389, 0.1658, 0.7663], ["Al", 0.0267, 0.155, 0.0198], ["O", 0.0398, 0.2432, 0.6573], ["O", 0.3669, 0.547, 0.5373], ["Zn", 0.7673, 0.1375, 0.9611], ["O", 0.5756, 0.138, 0.3378], ["O", 0.3866, 0.8732, 0.6519]]}, "structure_after_r2scan": {"lattice_angstrom": [[11.392, 0.046, 0.11], [0.046, 11.512, 0.024], [0.11, 0.024, 12.031]], "sites_fractional": [["O", 0.8196, 0.5915, 0.6546], ["O", 0.4733, 0.9934, 0.8803], ["O", 0.2494, 0.1109, 0.5598], ["Zn", 0.258, 0.5526, 0.4055], ["O", 0.2254, 0.145, 0.7928], ["Zn", 0.41, 0.6931, 0.6168], ["O", 0.8824, 0.251, 0.0135], ["O", 0.917, 0.4192, 0.5159], ["Zn", 0.1494, 0.7782, 0.7284], ["O", 0.6053, 0.136, 0.9797], ["O", 0.8118, 0.7593, 0.1639], ["O", 0.9759, 0.0914, 0.1417], ["O", 0.896, 0.528, 0.924], ["O", 0.0044, 0.0809, 0.8836], ["Zn", 0.3818, 0.8759, 0.8165], ["O", 0.618, 0.6228, 0.2582], ["O", 0.8655, 0.5702, 0.3277], ["Zn", 0.9232, 0.582, 0.1565], ["O", 0.7488, 0.2579, 0.5506], ["Zn", 0.8596, 0.7559, 0.3268], ["Zn", 0.3771, 0.7944, 0.0694], ["Zn", 0.7046, 0.2615, 0.714], ["O", 0.6506, 0.5717, 0.8889], ["Zn", 0.0898, 0.3563, 0.2613], ["Zn", 0.2587, 0.0844, 0.3963], ["Al", 0.717, 0.5092, 0.3052], ["Zn", 0.4937, 0.473, 0.4634], ["Zn", 0.6382, 0.7809, 0.1932], ["Al", 0.5018, 0.142, 0.8689], ["O", 0.0963, 0.293, 0.9637], ["O", 0.5682, 0.6653, 0.6826], ["Al", 0.0892, 0.7775, 0.4604], ["Al", 0.9784, 0.3715, 0.6451], ["Al", 0.8646, 0.3305, 0.1533], ["O", 0.4993, 0.5158, 0.0623], ["Zn", 0.1516, 0.4366, 0.053], ["O", 0.9647, 0.8338, 0.9769], ["Zn", 0.493, 0.9202, 0.5329], ["Zn", 0.7375, 0.4531, 0.5642], ["Al", 0.1542, 0.0349, 0.8709], ["O", 0.3619, 0.717, 0.2157], ["O", 0.7738, 0.9935, 0.0724], ["O", 0.6025, 0.9073, 0.2917], ["Zn", 0.0182, 0.6212, 0.8855], ["O", 0.4022, 0.7287, 0.9099], ["Al", 0.1941, 0.203, 0.6644], ["Zn", 0.6628, 0.5088, 0.0428], ["O", 0.111, 0.4811, 0.3688], ["Zn", 0.4574, 0.5761, 0.205], ["Al", 0.9692, 0.6208, 0.6456], ["Al", 0.9765, 0.5261, 0.4224], ["Zn", 0.4521, 0.3367, 0.6969], ["O", 0.262, 0.4959, 0.9476], ["O", 0.1556, 0.6983, 0.9211], ["Zn", 0.5854, 0.7225, 0.9336], ["Zn", 0.2479, 0.2392, 0.9294], ["Zn", 0.2525, 0.9552, 0.6172], ["O", 0.6605, 0.4281, 0.7111], ["Al", 0.3546, 0.3393, 0.2562], ["Al", 0.5696, 0.5412, 0.7653], ["O", 0.181, 0.0866, 0.0088], ["O", 0.7459, 0.2134, 0.1773], ["O", 0.7755, 0.1206, 0.7849], ["O", 0.4372, 0.4719, 0.795], ["Zn", 0.4195, 0.4262, 0.9561], ["Zn", 0.1834, 0.7292, 0.2306], ["O", 0.3926, 0.4723, 0.3224], ["O", 0.5453, 0.8184, 0.0648], ["O", 0.2745, 0.3321, 0.649], ["Zn", 0.7195, 0.9501, 0.4079], ["Zn", 0.6018, 0.1865, 0.5009], ["Al", 0.8275, 0.8495, 0.0446], ["Zn", 0.7945, 0.5089, 0.7986], ["O", 0.0048, 0.831, 0.3521], ["O", 0.2146, 0.8531, 0.0914], ["O", 0.6294, 0.0191, 0.5421], ["Zn", 0.8622, 0.8205, 0.8194], ["Zn", 0.9546, 0.3724, 0.9177], ["O", 0.8401, 0.0254, 0.3187], ["O", 0.0602, 0.4969, 0.6778], ["Al", 0.0965, 0.7801, 0.0316], ["O", 0.4962, 0.3182, 0.5357], ["Zn", 0.2419, 0.0155, 0.1453], ["O", 0.7836, 0.8637, 0.6898], ["O", 0.2991, 0.2459, 0.3598], ["Zn", 0.4707, 0.1747, 0.0864], ["Zn", 0.7152, 0.0094, 0.6787], ["O", 0.2149, 0.7211, 0.3896], ["O", 0.2345, 0.3527, 0.1697], ["Zn", 0.717, 0.7323, 0.6175], ["O", 0.4915, 0.2966, 0.1929], ["Zn", 0.2401, 0.4997, 0.6591], ["O", 0.9951, 0.4287, 0.1247], ["O", 0.6888, 0.3612, 0.3383], ["Al", 0.6228, 0.256, 0.2596], ["O", 0.1688, 0.015, 0.2889], ["O", 0.5411, 0.2028, 0.743], ["Zn", 0.3372, 0.2845, 0.5021], ["Zn", 0.0078, 0.9931, 0.2963], ["O", 0.6522, 0.5373, 0.4532], ["O", 0.1304, 0.8504, 0.5787], ["O", 0.7334, 0.8199, 0.9311], ["O", 0.3941, 0.9711, 0.3981], ["O", 0.4736, 0.7597, 0.4731], ["O", 0.0613, 0.6782, 0.1373], ["O", 0.8843, 0.3461, 0.763], ["O", 0.9316, 0.297, 0.2875], ["Zn", 0.367, 0.8033, 0.3581], ["Al", 0.2888, 0.6281, 0.8766], ["O", 0.4103, 0.2479, 0.946], ["Zn", 0.6125, 0.6992, 0.4124], ["Al", 0.4955, 0.0171, 0.2928], ["O", 0.4159, 0.0429, 0.1691], ["Al", 0.8266, 0.0808, 0.1837], ["O", 0.7688, 0.4634, 0.1536], ["O", 0.9895, 0.7202, 0.7528], ["O", 0.008, 0.6513, 0.5066], ["Zn", 0.6005, 0.9588, 0.9929], ["O", 0.2675, 0.6488, 0.7312], ["O", 0.2066, 0.9118, 0.8063], ["Zn", 0.8365, 0.284, 0.4161], ["O", 0.7499, 0.7856, 0.4534], ["Zn", 0.9377, 0.1665, 0.7624], ["Al", 0.0269, 0.1567, 0.0169], ["O", 0.0442, 0.2326, 0.6474], ["O", 0.3526, 0.5443, 0.5391], ["Zn", 0.7718, 0.1371, 0.9547], ["O", 0.5742, 0.1394, 0.3421], ["O", 0.392, 0.8703, 0.6551]]}, "run_times": ["r²SCAN and HSE06 on the channel's crystal in our DFT code (4 atoms): 11 s on 16 vCPUs (Intel Xeon).", "melt, quench and vibrations of the glass with PET-MAD, 6 runs (129 atoms): 1,602 to 2,040 s each on 4 vCPUs (AMD EPYC, Intel Xeon).", "r²SCAN relaxation of the glass in our DFT code, 6 runs (129 atoms): 251 to 1,633 s each on 16 vCPUs (Intel Xeon).", "levels of the glass in our DFT code, once with HSE06 and twice with dielectric-dependent PBE0, 6 runs (129 atoms): 436 to 1,385 s each on 16 vCPUs (Intel Xeon).", "melt and quench of the insulator on the channel with PET-MAD, 10 runs (319 atoms): 819 to 1,285 s each on 16 vCPUs (AMD EPYC, Intel Xeon).", "r²SCAN relaxation of the stack in our DFT code, 10 runs (409 atoms): 409 to 1,229 s each on 16 vCPUs (Intel Xeon)."]}